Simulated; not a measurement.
{"formula": "BaCa2Zn", "space_group": "I4/mmm", "property": "optical response and colour of a metal", "method": {"name": "r²SCAN", "program": "dft", "known_error": "In our tests on 21 metals, its reflectance near 633 nm missed the measured one by 4 percentage points in the median, but by 19 to 28 in copper, TiN and AuAl₂, and in an earlier test by 38 in VN."}, "notes": ["The spectrum is that of independent particles, without local fields or spin–orbit coupling. The free electrons' damping isn't calculated, but taken as 0.1 eV. The transitions between bands are smeared by 0.1 eV, and their lifetimes, which would smooth peaks and dips, are left out.", "A reflectance is a flat surface's at normal incidence, and the colour is that of its mirror reflection in daylight. They and ε are means over polarisations. The film is free-standing and has that mean ε, and the sunlight is AM1.5G. The sphere is far smaller than the wavelength, and a value for a range is a mean over photon energy.", "The lowest plasmon is taken as the first energy at which ε₁ rises through zero with an ε₂ under 2, or under 5 if that zero is sharp. The strongest peak of energy loss can lie far higher. Over 8 eV ε₁ often grazes zero, so the plasmon can be many eV wide, and another zero could have counted. Its energy hasn't been tested against measurement."], "structure": {"cell": {"a": 5.538, "c": 19.958}, "sites": [["Ba", "4e", 0, 0, 0.1525], ["Ca", "4c", 0, 0.5, 0], ["Ca", "4e", 0, 0, 0.3389], ["Zn", "4d", 0, 0.5, 0.25]], "relaxed_in": "r²SCAN", "starting_structure": "a calculated one from the Alexandria database"}, "values": {"unscreened_plasma_energy_of_free_electrons_eV": 2.36, "polarisation_of_plasmon_and_onset": "none, as they are those of the mean ε", "lowest_plasmon_eV": 8.45, "interband_onset_eV": null, "reflectance_percent": {"450 nm": 49, "550 nm": 64, "633 nm": 71, "650 nm": 72}, "permittivity_at_633_nm": {"ε1": -9.7, "ε2": 7.3}, "interband_ε2": {"0.5 eV": 82, "0.75 eV": 36, "1 eV": 30, "1.25 eV": 21, "1.5 eV": 18, "2 eV": 6.8, "3 eV": 4.3, "5 eV": 3.6}, "plasmonic_quality_−ε1/ε2_at_633_nm": 1.3, "colour_CIELAB": {"L*": 84, "a*": 3, "b*": 14, "C*": 14}, "sunlight_absorbed_by_an_opaque_piece_percent": 35, "daylight_through_a_10_nm_film_percent": 55, "width_of_hyperbolic_range_eV": 0.0, "absorption_of_a_small_sphere_in_water_um2_per_um3": {"400 to 700 nm": 47, "700 to 1350 nm": 6.1}, "mean_interband_ε2_from_800_to_2500_nm": 33}, "ground_state": {"method": "r²SCAN", "program": "dft", "energy_above_hull_meV_per_atom": 40, "magnetic_order": "none"}, "notes_on_the_results": {"notes": ["The free electrons' plasma energy is 2.36 eV (2.4 across c and 2.3 along c). The mean ε₁ first rises through zero at 4.27 eV, but with an ε₂ of 3.5 that is too damped to count as a plasmon. With such a loss a zero counts only if its width is under a fifth of its energy, and this one's width is more than that energy. The lowest zero that is sharp, or has little loss, is the plasmon at 8.45 eV.", "Up to 8 eV, the mean ε₂ of the transitions between bands has a local peak of 3.9 at 4.6 eV. It is already over 1 at 0.3 eV, the lowest energy that is looked at, so no onset is given. A clear window, in which it stays under 1 just above the plasmon, is looked for only where the plasmon lies under 5 eV.", "At 633 nm, depending on the polarisation, it reflects 73% across c and 68% along c, a contrast of 5 points.", "Between 0.5 and 5 eV, a small sphere of it in water absorbs with its most prominent peak at 3.24 eV, where its cross-section for each volume is 101 μm² per μm³ and ε is −2.2 + 2.7i for the polarisation that absorbs most. The sphere's plasmon needs ε₁ near −3.5 and a small ε₂.", "From 3.74 eV to 4.49 eV, ε₁ is negative for one polarisation and positive for another. But to count as hyperbolic it has to be larger in size than ε₂ in both, and no such range is 0.05 eV wide. Within that stretch it comes nearest at 3.87 eV, where ε is −0.62 + 2.9i across c and 0.59 + 2.8i along c."]}, "run_times": {"this_property": ["r²SCAN single point with independent-particle optics (8 atoms, 243 k-points, 154 bands, k·p interpolation between the k-points): 2.1 min on 4 vCPUs (Intel Xeon)."]}}